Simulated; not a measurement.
{"formula": "Ca3Ge2As4", "space_group": "P2_1/c", "property": "point defect", "of": {"defect": "O on As's site", "site": ["As", "4e", 0.0027, 0.5595, 0.7453]}, "method": {"name": "HSE06 supercell at one k-point, with the atoms held where r²SCAN left them after a search in PBEsol, and corrected for its size", "program": "VASP 6.6.1, with our DFT code for the band gap and the permittivities, and pydefect 0.10.1 for the correction"}, "notes": ["Only the nearest neighbours are listed, so longer bonds may be left out."], "structure": {"cell": {"a": 7.311, "b": 17.932, "c": 7.271, "beta": 111.66}, "sites": [["Ca", "4e", 0.2176, 0.1833, 0.0127], ["Ca", "4e", 0.2556, 0.0583, 0.5115], ["Ca", "4e", 0.2627, 0.5616, 0.5022], ["Ge", "4e", 0.2096, 0.6271, 0.0311], ["Ge", "4e", 0.3185, 0.7409, 0.9205], ["As", "4e", 0.0027, 0.5595, 0.7453], ["As", "4e", 0.03, 0.6862, 0.2238], ["As", "4e", 0.4857, 0.1954, 0.7684], ["As", "4e", 0.4946, 0.0659, 0.2526]], "relaxed_in": "r²SCAN", "starting_structure": "a measured one from the Crystallography Open Database"}, "values": {"host_band_gap_eV": 1.22, "stable_charges": [1, -1], "transition_levels": [{"charges": "+1/-1", "above_valence_band_eV": 0.66, "below_conduction_band_eV": 0.56}]}, "ground_state": {"method": "r²SCAN", "program": "our DFT code", "energy_above_hull_meV_per_atom": 0, "magnetic_order": "none"}, "notes_on_the_results": {"notes": ["Charges from +1 to −1 were calculated, in a supercell of 108 atoms whose images lie 12.1 Å apart. There, at one mean-value k-point, away from Γ, VASP relaxed twelve defect structures with PBEsol, and then, with r²SCAN, the best at each charge that the defect held. A relaxation stops, often at its first step in the second functional, once it is predicted to gain under 4 meV more in the first or 8 meV in the second, and that gain is counted. One that runs out of steps may have up to 50 meV left. The size correction (after Kumagai and Oba) uses a static permittivity of 16.3 to 17.7 by axis. Of three sites it is on the one that is lowest at a charge of +1, by 0.53 and 0.71 eV in PBEsol. Its other charges were started only there, and on another site its levels may differ. Of the four sites that As has, only three were calculated.", "VASP then ran HSE06 on three of the defect's structures and on the perfect cell, with the atoms held. Those are the states that were stable in r²SCAN or might become so, and the hybrid hasn't tested any other charge. The valence-band top is the perfect cell's highest level, moved by r²SCAN's step from its k-point to the true top, and the gap of 1.2 eV is HSE06's by our DFT code.", "As the Fermi level rises through the gap, the defect's charge goes from +1 to −1. (+1/−1) lies 0.66 eV above the valence-band top and 0.56 eV below the conduction-band bottom. It takes more than one electron at once (negative U), and there the charge 0 lies 0.53 eV higher.", "Counting from the valence-band top, the study from r²SCAN's energies, in the same gap, has (+1/−1) at 0.55 eV.", "At a charge of +1, it has 1 Ge at 1.84 Å, where As had 1 Ge at 2.40 Å, and lies 0.9 Å off the site. At a charge of −1, it has 4 Ca at 2.27 to 2.33 Å, where As had 1 Ge at 2.40 Å (of which 1 Ge is now 3.25 Å away), and lies 1.0 Å off the site, and 2 Ca atoms have moved 0.8 to 0.9 Å towards the defect's site.", "The remaining notes are on the crystal's structure and ground state.", "At its size, the gap in r²SCAN is typically 20 to 40% too narrow, by our tests, and can be under half the real one."], "on_the_method": {"known_error": "Twenty donors' levels were 0.13 eV from measured ones on average, but the eight deeper than 0.1 eV were 0.3 off and the worst 1.2."}}, "run_times": {"this_property": ["Our DFT code, r²SCAN single point (36 atoms, 12 k-points): 30 s on 4 vCPUs (AMD EPYC).", "Our DFT code, HSE06 single point with band energies (36 atoms, 10 k-points, bands at 2 k-points): 5.3 min on 32 vCPUs (Intel Xeon).", "Our DFT code, r²SCAN single point with band energies (36 atoms, 24 k-points, bands at 4 k-points): 18 s on 16 vCPUs (AMD EPYC).", "Our DFT code, r²SCAN DFPT Γ-point phonons, permittivity and Born charges with their ground state (36 atoms, 24 k-points, 50-point k-mesh for the density and further k-points of its own for the field's response): 17 min on 16 vCPUs (Intel Xeon).", "pydefect, finite-size charge corrections, 18 runs: 2 to 5 s each on 4 vCPUs, summing to 50 s.", "Its runs, timed or not, include those on the perfect crystal, and the semilocal search for the defect's structures."]}}